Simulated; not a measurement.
{"formula": "Ag2Sb3S6", "space_group": "C2/m", "property": "orbital make-up of the electronic states", "method": {"name": "r²SCAN, with Löwdin's projections of the states", "program": "our DFT code", "known_error": "In our tests on 61 crystals, our DFT code and VASP agreed within 0.05 eV on a centre and 1 point on a share nine times in ten, but another choice of orbitals often changes a share by 10 to 60% of itself, and typically moves a centre by 0.1 eV, or by 0.3 for an early metal's d and 0.7 for a metal's p."}, "notes": ["Our DFT code projects the states on free atoms' orbitals, made orthogonal by Löwdin's method, and our own script averages over energy, so counts and shares are approximate.", "A shell's centre is the mean energy of the middle 80% of its filled states, over all its element's atoms, and its marks are the means around their 10% and 90% points. Its count includes its share of the bonds, so a formally empty shell has one too.", "Energies are from the Fermi level, and states are counted down to −12 eV, or −17 for Sb 5s, Sb 5p and S 3p. A shell may have gaps between its marks, so its centre is a mean and needn't be a level. Weight in a distant band can pull a mark far out, and the centre too.", "Densities of states are of both spins, and are converged to about 5%, except beside narrow peaks and in dips. Those at the Fermi level are averaged over about 0.1 eV, so beside a steep edge they take in its tail.", "The rest of the states lies in shells that aren't named, such as most elements' outer s, or in no orbital, as between the atoms. Most metals' empty p shells aren't projected on, so their neighbours' counts and shares take in part of that weight.", "These states are calculated without spin–orbit coupling, which would split Sb 5p."], "structure": {"cell": {"a": 6.756, "b": 11.641, "c": 6.748, "beta": 110.88}, "sites": [["Ag", "4g", 0, 0.1657, 0], ["Sb", "2c", 0, 0, 0.5], ["Sb", "4h", 0, 0.3325, 0.5], ["S", "4i", 0.2342, 0, 0.2455], ["S", "8j", 0.2497, 0.1718, 0.7449]], "relaxed_in": "r²SCAN", "starting_structure": "a calculated one from the Alexandria database"}, "values": {"filled_shells": {"Ag 4d": {"electrons_per_atom": 9.8, "centre_eV": -3.79, "lower_mark_eV": -5.0, "upper_mark_eV": -2.2}, "Sb 5s": {"electrons_per_atom": 1.9, "centre_eV": -8.58, "lower_mark_eV": -13.6, "upper_mark_eV": -1.1}, "Sb 5p": {"electrons_per_atom": 2.3, "centre_eV": null, "lower_mark_eV": null, "upper_mark_eV": -2.2}, "S 3p": {"electrons_per_atom": 4.6, "centre_eV": -3.38, "lower_mark_eV": -6.4, "upper_mark_eV": -1.0}}, "states_at_the_fermi_level_per_eV_per_atom": 0.43, "mean_states_per_eV_per_atom_in_ranges_from_the_fermi_level": {"−1.5 to 0 eV": 0.43, "−0.3 to 0 eV": 0.43, "0 to 0.3 eV": 0.3, "0 to 1.5 eV": 0.1}, "shares_at_the_fermi_level_percent": {"S 3p": 67, "Sb 5s": 17, "Ag 4d": 10, "Sb 5p": 3, "the rest": 3}, "states_at_the_fermi_level_per_eV_per_atom_of_its_element": {"Ag 4d": 0.23, "Sb 5s": 0.27, "Sb 5p": 0.048, "S 3p": 0.52}}, "ground_state": {"method": "r²SCAN", "program": "our DFT code", "energy_above_hull_meV_per_atom": 63, "magnetic_order": "none"}, "notes_on_the_results": {"notes": ["Part of Sb 5p lies far down, among the s bands, which pull its lower mark down to −13.4 eV, and can pull its centre too, which comes out at −5.35 eV, so neither is given as a value.", "Within 1.5 eV of the Fermi level the density of states, per eV and atom and averaged over about 0.1 eV, is highest (0.63) at the lower end of that range. Unaveraged, it is under 0.002, as in a gap or a very light band, from about +0.39 to +0.94 eV."]}, "run_times": {"this_property": ["Our DFT code, r²SCAN single point with density of states (11 atoms, 294 k-points, 1,584-point k-mesh for the density of states): 37 s on 16 vCPUs (AMD EPYC)."]}}